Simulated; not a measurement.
{"formula": "KSrZnF6", "space_group": "Imma", "property": "refractive index and optical absorption", "method": {"name": "r²SCAN by independent particles, moved to HSE06's gap, without excitons, local fields, phonons or spin–orbit coupling", "program": "dft", "known_error": "We have no test on magnets, and in our tests on 54 other crystals with direct gaps over 1.2 eV, it missed the refractive index measured below the gap by 3% on average."}, "notes": ["The onsets share the error of HSE06's gap. We have no test on such magnets, and in our tests on 44 magnetic insulators of 3d metals HSE06 missed the measured gap by 0.7 eV on average.", "Coordinates of k are in the reciprocal axes of the conventional cell.", "The remaining notes are on the crystal's structure and ground state.", "r²SCAN can choose the wrong magnetic order, or give one to a crystal that really has none."], "caution": "Some of these results are doubtful; see the notes after them.", "structure": {"cell": {"a": 7.638, "b": 7.721, "c": 9.646}, "sites": [["K", "4e", 0, 0.25, 0.5879], ["Sr", "4a", 0, 0, 0], ["Zn", "4c", 0.25, 0.25, 0.25], ["F", "4e", 0, 0.25, 0.1695], ["F", "4e", 0, 0.25, 0.8579], ["F", "16j", 0.2053, 0.0793, 0.383]], "relaxed_in": "r²SCAN", "starting_structure": "a calculated one from the Alexandria database"}, "values": {"refractive_index_at_long_wavelengths": 1.72, "electronic_permittivity": 2.98, "refractive_index_at_589_nm": 2.26, "refractive_index_at_589_nm_by_polarisation": {"along a": 1.5, "along b": 2.52, "along c": 2.76}, "birefringence_at_long_wavelengths": 0.48, "birefringence_at_589_nm": 1.26, "abbe_number": null, "onset_of_direct_absorption_at_1_per_μm_eV": 2.04, "onset_above_band_gap_eV": 0.02, "onset_of_direct_absorption_at_10_per_μm_eV": 2.27, "direct_absorption_at_589_nm_per_μm": 6.6, "efficiency_of_an_ideal_solar_cell_0.5_μm_thick_by_direct_absorption_percent": 21.6}, "ground_state": {"method": "r²SCAN", "program": "dft", "energy_above_hull_meV_per_atom": 40, "magnetic_order": "antiferromagnetic"}, "notes_on_the_results": {"notes": ["Every transition is moved up by 1.36 eV, which makes the least direct gap 2.04 eV, as in HSE06. The band gap in HSE06 is 2.02 eV, and without phonons nothing is absorbed between the two.", "The transition across r²SCAN's least direct gap, at the zone-boundary point k = (0, 0.5, 0.5), is forbidden or nearly so: its Kane energy 2|p|²/m is under 0.01 eV. No transition at that point up to 3.0 eV higher has a mean Kane energy of 1 eV.", "The polarisations' onsets lie close together: their spread, from where one reaches 1 per μm to where all do, is 0.06 eV.", "Up to 9 eV, the mean ε₂, smoothed by 0.1 eV, has peaks of 5.5 at 2.4 eV, 2.6 at 3.1 eV, 2.5 at 4.5 eV and 0.23 at 5.3 eV.", "Light of 589 nm lies above the direct gap, so the index there is the real part of a complex one, which we haven't tested and which can change fast with the wavelength. The mean index doesn't rise from 656 nm to 486, where it is 2.03 and 1.00, so it has no Abbe number.", "The mean indices, the absorption, its onsets and the efficiency are from n and k averaged over the three principal polarisations, whose permittivities are the eigenvalues of the complex tensor. The electronic permittivity is the mean of those eigenvalues in the static limit, and so needn't be the mean index squared. At 589 nm the three polarisations have indices of 1.50, 2.52 and 2.76, and coefficients 4πk/λ of 1.1, 8.1 and 11 per μm. Where the polarisations differ much, a real film or powder can be far from their mean, depending on its grains' size and orientation.", "Sunlight (AM1.5G) offers 14.2 mA/cm² above the band gap of 2.02 eV, of which a film 500 nm thick on a mirror, with no reflection at its front, absorbs 13.7. With only the radiative loss of a perfect absorber with that gap, a film's efficiency would be 21.6%. That is as uncertain as the absorption near the edge.", "At photon energies where a polarisation has a negative ε₁ and an ε₂ under 0.05, it reflects light and hardly absorbs it, so its k counts as zero in the absorption, the onsets and the efficiency.", "The shift exceeds the gap that it corrects, so the strength of the absorption near the edge is uncertain. Where that absorption is strong, the index is uncertain too, even at long wavelengths. In a magnet one shift for all transitions is crude, and those within an ion's own shell, which colour many such crystals, are missing.", "The remaining notes are on the crystal's structure and ground state.", "Where a spin is spread over several atoms, as here, the gap in r²SCAN was typically about half of HSE06's in our tests."]}, "run_times": {"this_property": ["HSE06 single point with band energies (18 atoms, 3×3×3 k-mesh, bands at 6 k-points, spin-polarised): 37 s on 16 vCPUs (Intel Xeon).", "r²SCAN single point with independent-particle optics (18 atoms, 5×5×5 k-mesh, 142 bands, k·p interpolation between the k-points, spin-polarised): 49 s on 16 vCPUs (Intel Xeon).", "r²SCAN single point with independent-particle optics (18 atoms, 5×5×5 k-mesh, 1 k-point for the optics, 35 empty bands, spin-polarised): 36 s on 16 vCPUs (Intel Xeon).", "Together these used 33 vCPU-minutes."]}}